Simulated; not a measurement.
{"formula": "NbBr5", "space_group": "P-1", "property": "relaxed structure and formation energy", "method": {"name": "r²SCAN+rVV10", "program": "dft", "known_error": "On crystals of molecules or chains in our tests, it missed measured formation enthalpies by 0.07 eV per atom and volumes by 3% on average. Its competing phases and elements may have used any of our builds. Put on one zero, their energies agreed within 0.13 meV per atom in nine of ten, but about one magnetic run in fifty ended in another state."}, "notes": ["A learned potential took the relaxation's first steps, and DFT finished it. No distortion of lower symmetry was looked for, except any that an order of spins or orbitals brings, so the crystal may be unstable against one.", "The hull is built from a list of measured and predicted phases of these elements, in the same method. Most of those were relaxed by a learned potential and then loosely by DFT, which in a few left the potential's cell as it was.", "In our tests the cohesive energies of 22 transition metals missed by 0.4 eV per atom on average, and a compound carries its elements' errors in proportion.", "The cohesive energy is relative to free atoms, and not to free molecules.", "A label such as Br1 counts that element's sites, in the structure's order.", "The formation energy is relative to bcc Nb and solid Br₂.", "Another structure of this formula may hold other molecules, as an isomer does, and then isn't a form of the same compound."], "caution": "Some of these results are doubtful; see the notes after them.", "values": {"formation_energy_eV_per_atom": -1.007, "energy_above_hull_meV_per_atom": 0, "cohesive_energy_eV_per_atom": 3.37, "band_gap_eV": 1.75, "gap_is_direct": false, "least_direct_gap_eV": 1.83, "density_g_per_cm3": 4.45, "volume_Å3_per_atom": 30.63, "magnetic_order": "none", "dimensions_of_bonding": 0, "is_polar": false, "nearest_neighbours_Å": {"Nb–Br": 2.42}, "neighbours": {"Nb": "6 Br at 2.42 to 2.73 Å [NbBr₆ octahedron, uneven bonds, angles 80 to 102°]", "Br1": "1 Nb at 2.42 Å", "Br2": "1 Nb at 2.47 Å", "Br3": "2 Nb at 2.72 and 2.73 Å (100° apart)", "Br4": "1 Nb at 2.48 Å", "Br5": "1 Nb at 2.42 Å"}, "lowest_mixture_of_other_formulas": [{"formula": "Nb2Br13", "space_group": "P-1", "share_of_atoms": 0.5, "formation_energy_eV_per_atom": -0.746, "structure_is_from": "Alexandria"}, {"formula": "NbBr4", "space_group": "C2/m", "share_of_atoms": 0.5, "formation_energy_eV_per_atom": -1.057, "structure_is_from": "the Materials Project"}], "energy_above_that_mixture_meV_per_atom": -106}, "measured": ["Measured at 215 K: a = 6.461 Å, b = 7.031 Å, c = 9.584 Å, α = 108.84°, β = 90.89° and γ = 116.16° (Tragl and Meyer, Zeitschrift für Kristallographie - New Crystal Structures 222, 161, 2007; COD 8102968). The relaxed volume is 1.1% larger. In the measured cell, the relaxed fractional coordinates put every atom within 0.03 Å of its measured place.", "Measured on NbBr5 (phase not stated): band gap 2.0 eV.", "Measured on NbBr5 (phase not stated): density 4.36 g/cm³.", "Measured on NbBr5 (orthorhombic): density 4.43 g/cm³ (X-ray density from lattice parameters, X-ray powder diffraction).", "Measured on NbBr5 (phase not stated): formation enthalpy -0.9771 eV/atom.", "Measured on NbBr5 (phase not stated): formation enthalpy -565 kJ/mol.", "Measured on NbBr5 (phase not stated): formation enthalpy -131.53 kcal/mol (298 K).", "Measured: volume 30.28 Å³/atom (215 K, diffraction)."], "structure": {"cell": {"a": 6.485, "b": 7.067, "c": 9.614, "alpha": 108.93, "beta": 90.89, "gamma": 116.15}, "sites": [["Nb", "2i", 0.1073, 0.2225, 0.2236], ["Br", "2i", 0.0763, 0.8139, 0.5621], ["Br", "2i", 0.1236, 0.6156, 0.8516], ["Br", "2i", 0.2479, 0.1873, 0.9547], ["Br", "2i", 0.3105, 0.0051, 0.2484], ["Br", "2i", 0.4559, 0.5861, 0.3348]], "relaxed_in": "r²SCAN+rVV10", "before_relaxation": {"source": "a measured one from the Crystallography Open Database", "space_group": "P-1", "cell": {"a": 6.461, "b": 7.031, "c": 9.584, "alpha": 108.84, "beta": 90.89, "gamma": 116.16}, "sites": [["Nb", "2i", 0.1066, 0.2225, 0.2237], ["Br", "2i", 0.0778, 0.815, 0.5637], ["Br", "2i", 0.1233, 0.6183, 0.8526], ["Br", "2i", 0.2479, 0.1873, 0.9552], ["Br", "2i", 0.3074, 0.0057, 0.2482], ["Br", "2i", 0.4542, 0.5844, 0.3336]]}}, "notes_on_the_results": {"notes": ["Through its 6 Br, Nb shares an edge with 1 Nb.", "The strongest bonds, judged by their lengths, form separate Nb₂Br₁₀ groups, and the shortest contact between those is Br–Br at 3.69 Å.", "Another structure of this formula, one from the Materials Project in space group Pnma, lies 1 meV per atom below the crystal, which counts as a tie, and has nearly the same volume.", "No moments survive from a start with parallel spins.", "The band gap is indirect, from a point near k = (0.14, −0.15, 0.04) to a point near k = (0.28, 0.19, −0.35). The least direct gap lies at a point near k = (−0.19, 0.15, 0.01). Here k is in the reciprocal axes of the conventional cell.", "In our tests on crystals of molecules, so narrow a gap in r²SCAN+rVV10 was typically 25 to 40% narrower than HSE06's."]}, "run_times": {"relaxation_and_ground_state": ["r²SCAN+rVV10 single point (12 atoms, 24 k-points, spin-polarised): 5 s on 16 vCPUs (AMD EPYC).", "r²SCAN+rVV10 relaxation, 2 runs (12 atoms): 11 s (24 k-points, 7 steps) and 11 s (120 k-points, 2 steps) on 16 vCPUs (AMD EPYC).", "r²SCAN+rVV10 single point with band energies, 3 runs (12 atoms, 32 k-points): from 5 s (bands at 31 k-points) to 9 s (bands at 30 k-points) on 16 vCPUs, summing to 23 s.", "Together these used 13 vCPU-minutes."]}}